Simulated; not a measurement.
{"formula": "PrGdAg2O4", "space_group": "P-3m1", "property": "band gap", "method": {"name": "HSE06, without phonons or spin–orbit coupling", "program": "our DFT code", "known_error": "In our tests on 80 compounds of Cu or Ag, HSE06 missed the measured gap by 0.35 eV on average, and was usually too narrow."}, "notes": ["Whether the gap is direct is judged in the zone of the magnetic cell, which is 4 times as large as the crystal's primitive cell and folds its bands.", "Real 4f levels can lie within the gap, and absorb light below it.", "HSE06 with spin–orbit coupling isn't set up here for magnets.", "The remaining notes are on the crystal's structure and ground state.", "Pr is calculated as trivalent, with its 4f electrons held in the core, so their moment and levels are left out. Its PAW file is pslibrary's, regenerated with an added f projector that was set by agreement with VASP.", "Pr's filled 4f level can really lie above the anions' bands, and narrow the gap greatly. Pr₂O₃'s measured optical gap is 3.9 eV (quoted by Boust et al., arXiv:2110.00400), while in our test HSE06 gave 5.3 with Pr's 4f shell frozen.", "r²SCAN can choose the wrong magnetic order, or give one to a crystal that really has none."], "structure": {"cell": {"a": 3.671, "c": 12.418}, "sites": [["Ag", "2d", "1/3", "2/3", 0.2543], ["Pr", "1a", 0, 0, 0], ["Gd", "1b", 0, 0, 0.5], ["O", "2d", "1/3", "2/3", 0.0895], ["O", "2d", "1/3", "2/3", 0.4192]], "relaxed_in": "r²SCAN", "starting_structure": "a calculated one from the Open Quantum Materials Database"}, "values": {"band_gap_eV": 3.89, "gap_type": "indirect, but nearly direct", "least_direct_gap_eV": 3.92, "band_gap_with_spin_orbit_eV": null}, "ground_state": {"method": "r²SCAN", "program": "our DFT code", "energy_above_hull_meV_per_atom": 29, "band_gap_eV": 2.95, "magnetic_order_without_the_4f_moments_of_Pr": "antiferromagnetic"}, "run_times": {"this_property": ["Our DFT code, HSE06 single point with band energies (32 atoms, 18 k-points, bands at 6 k-points, spin-polarised): 21 min on 32 vCPUs (Intel Xeon)."]}}